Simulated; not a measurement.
{"formula": "Y3MnCo3", "space_group": "C2/m", "property": "orbital make-up of the electronic states", "method": {"name": "r²SCAN, with Löwdin's projections of the states", "program": "our DFT code", "known_error": "In our tests on 61 crystals, our DFT code and VASP agreed within 0.05 eV on a centre and 1 point on a share nine times in ten, but another choice of orbitals often changes a share by 10 to 60% of itself, and typically moves a centre by 0.1 eV, or by 0.3 for an early metal's d and 0.7 for a metal's p."}, "notes": ["Our DFT code projects the states on free atoms' orbitals, made orthogonal by Löwdin's method, and our own script averages over energy, so counts and shares are approximate.", "A shell's centre is the mean energy of the middle 80% of its filled states, over all its element's atoms, and its marks are the means around their 10% and 90% points. Its count includes its share of the bonds, so a formally empty shell has one too.", "Energies are from the Fermi level, and states are counted down to −12 eV, or −17 for Y 4d. A shell may have gaps between its marks, so its centre is a mean and needn't be a level. Weight in a distant band can pull a mark far out, and the centre too.", "Densities of states are of both spins, and are converged to about 5%, except beside narrow peaks and in dips. Those at the Fermi level are averaged over about 0.1 eV, so beside a steep edge they take in its tail.", "The rest of the states lies in shells that aren't named, such as most elements' outer s, or in no orbital, as between the atoms. Most metals' empty p shells aren't projected on, so their neighbours' counts and shares take in part of that weight.", "The d shell of Y is wide enough to take in part of the neighbours' states, so its weight in the filled states and at the Fermi level can be too high.", "The remaining notes are on the crystal's structure and ground state.", "r²SCAN puts the magnetic metals Cr, Fe and Co too low in energy beside many of their compounds, so one that has been made can seem unstable, most of all where that element is among its competing phases.", "r²SCAN can give a metal moments that are too large, or that the real one lacks, and can choose the wrong order."], "caution": "The crystal's structure or ground state is in some doubt; see the notes after the results.", "structure": {"cell": {"a": 10.695, "b": 4.114, "c": 13.345, "beta": 110.47}, "sites": [["Y", "4i", 0.0175, 0, 0.3743], ["Y", "4i", 0.1085, 0, 0.9228], ["Y", "4i", 0.2375, 0, 0.2307], ["Mn", "4i", 0.2552, 0, 0.5814], ["Co", "4i", 0.3854, 0, 0.4595], ["Co", "4i", 0.415, 0, 0.9215], ["Co", "4i", 0.4588, 0, 0.7695]], "relaxed_in": "r²SCAN", "starting_structure": "a calculated one from the Alexandria database"}, "values": {"filled_shells": {"Y 4d": {"electrons_per_atom": 2.1, "centre_eV": -1.87, "lower_mark_eV": -3.7, "upper_mark_eV": -0.4}, "Mn 3d": {"electrons_per_atom": 5.6, "centre_eV": -2.65, "lower_mark_eV": -3.7, "upper_mark_eV": -0.9}, "Co 3d": {"electrons_per_atom": 7.9, "centre_eV": -1.92, "lower_mark_eV": -3.4, "upper_mark_eV": -0.6}}, "states_at_the_fermi_level_per_eV_per_atom": 0.3, "mean_states_per_eV_per_atom_in_ranges_from_the_fermi_level": {"−1.5 to 0 eV": 1.27, "−0.3 to 0 eV": 0.62, "0 to 0.3 eV": 0.43, "0 to 1.5 eV": 1.02}, "shares_at_the_fermi_level_percent": {"Co 3d": 37, "Y 4d": 32, "Mn 3d": 8, "the rest": 23}, "states_at_the_fermi_level_per_eV_per_atom_of_its_element": {"Y 4d": 0.22, "Mn 3d": 0.17, "Co 3d": 0.26}}, "ground_state": {"method": "r²SCAN", "program": "our DFT code", "energy_above_hull_meV_per_atom": 62, "magnetic_order": "antiferromagnetic"}, "notes_on_the_results": {"notes": ["Within 1.5 eV of the Fermi level the density of states, per eV and atom and averaged over about 0.1 eV, is highest (1.81) at −1.40 eV. Within 1.5 eV of the Fermi level it is lowest (0.29) at +0.05 eV.", "The remaining notes are on the crystal's structure and ground state.", "In its magnetic order, a distortion shifts atoms by up to 0.06 Å, which is averaged out in the structure that is given."]}, "run_times": {"this_property": ["Our DFT code, r²SCAN single point with density of states (56 atoms, 60 k-points, 336-point k-mesh for the density of states, spin-polarised): 44 min on 16 vCPUs (AMD EPYC)."]}}